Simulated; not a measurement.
{"formula": "CuPN2", "space_group": "I-42d", "property": "core-level binding energy in X-ray photoemission", "of": {"line": "N 1s"}, "method": {"name": "HSE06 without the valence electrons' spin–orbit coupling, with a core electron taken out of one atom in a supercell of 64 atoms, and the valence electrons relaxed (ΔSCF)", "program": "dft", "known_error": "In our tests without moments, this calculation in HSE06 missed 25 measured lines of B to Ti by 0.45 eV on average, mostly on the low side."}, "notes": ["The hole leaves the supercell charged. The DFT code adds 0.40 eV for its periodic images, with the electrons' permittivity of 6.0 to 6.1 that it gives in r²SCAN.", "Counted from the valence band's top, an energy tells as much of that top as of the atom's charge, and a spectrum that is counted from the Fermi level would lie higher.", "The energies are the calculation's own, with no measured line to set their scale. In the supercell, the DFT code's search for a lower state of the electrons was off. Satellites, vibrations and surfaces are left out.", "The remaining notes are on the crystal's structure and ground state.", "The gap in r²SCAN is typically 20 to 30% too narrow, by our tests."], "values": {"binding_energy_from_the_valence_band_top_eV": 396.75, "counted_from": "the valence band's top"}, "structure": {"cell": {"a": 4.461, "c": 7.692}, "sites": [["Cu", "4a", 0, 0, 0], ["P", "4b", 0, 0, 0.5], ["N", "8d", 0.3341, 0.25, 0.125]], "relaxed_in": "r²SCAN", "starting_structure": "a calculated one from the Materials Project"}, "ground_state": {"method": "r²SCAN", "program": "dft", "energy_above_hull_meV_per_atom": 16, "magnetic_order": "none"}, "notes_on_the_results": {"notes": ["The same calculation in plain r²SCAN gives 398.28 eV. Part of that difference is the core's own, and alike in all of the element's crystals.", "The energies include +0.09 eV, by which a finer search of the k-points moves their zero in the ground state's own functional."]}, "run_times": {"this_property": ["HSE06 single point (8 atoms, 4×4×4 k-mesh): 8 s on 16 vCPUs (AMD EPYC).", "r²SCAN DFPT permittivity and Born charges with their ground state (8 atoms, 245 k-points, 480-point k-mesh for the field's response in a reduced basis): 8.4 min on 4 vCPUs (AMD EPYC).", "pydefect, image-charge correction: 2 s on 4 vCPUs (AMD EPYC).", "HSE06 ΔSCF core-level binding energy from a ground state and a spin-polarised core-hole run (64 atoms, 2×2×2 k-mesh): 14 min on 16 vCPUs (AMD EPYC).", "r²SCAN single point (8 atoms, 4×4×4 k-mesh): 4 s on 4 vCPUs (AMD EPYC).", "r²SCAN ΔSCF core-level binding energy from a ground state and a spin-polarised core-hole run (64 atoms, 2×2×2 k-mesh): 32 s on 16 vCPUs (AMD EPYC).", "Together these used 4.5 vCPU-hours."]}}